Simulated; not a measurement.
{"formula": "CaMg4V3O12", "space_group": "Cc", "property": "relaxed structure and formation energy", "method": {"name": "r²SCAN+U (U = 1 eV on V)", "program": "dft", "known_error": "On oxides and halides with a U in our tests, it missed measured formation enthalpies by 0.03 eV per atom and volumes by 1% on average. Its competing phases and elements may have used any of our builds. Put on one zero, their energies agreed within 0.13 meV per atom in nine of ten, but about one magnetic run in fifty ended in another state."}, "notes": ["A learned potential took the relaxation's first steps, and DFT finished it. No distortion of lower symmetry was looked for, except any that an order of spins or orbitals brings, so the crystal may be unstable against one.", "The hull is built from a list of measured and predicted phases of these elements, in the same method. Most of those were relaxed by a learned potential and then loosely by DFT, which in a few left the potential's cell as it was.", "The energies of the metals with a U, and of O₂, F₂ and Cl₂, each have a shift that is fitted to measured formation enthalpies.", "A label such as Mg1 counts that element's sites, in the structure's order.", "The formation energy is relative to fcc Ca, hcp Mg, V's fitted energy and O₂'s fitted energy.", "Our list of phases has no other structure of this formula, so none was compared.", "In our tests on six oxides and oxyhalides of Ti or V with one d electron, the gap in r²SCAN with a U was 0.1 to 0.7 eV too narrow in three, but about 0.8 too wide in the three whose measured gaps are only 0.1 to 0.2 eV.", "r²SCAN+U can choose the wrong magnetic order, or give one to a crystal that really has none.", "A U can give moments to a compound with one d electron that really has none, as it does the metal SrVO₃, and VO₂, whose ions really pair."], "caution": "Some of these results are doubtful; see the notes after them.", "structure": {"cell": {"a": 9.75, "b": 9.747, "c": 10.698, "beta": 116.22}, "sites": [["Ca", "4a", 0.0005, 0.131, 0.0004], ["Mg", "4a", 0.125, 0.3741, 0.2544], ["Mg", "4a", 0.1266, 0.131, 0.747], ["Mg", "4a", 0.2176, 0.3686, 0.9547], ["Mg", "4a", 0.2711, 0.1269, 0.5462], ["V", "4a", 0.3319, 0.1633, 0.2504], ["V", "4a", 0.4189, 0.4237, 0.75], ["V", "4a", 0.4948, 0.1213, 1.0005], ["O", "4a", 0.0202, 0.2667, 0.816], ["O", "4a", 0.0676, 0.4618, 0.4017], ["O", "4a", 0.0897, 0.0218, 0.3791], ["O", "4a", 0.1213, 0.2517, 0.59], ["O", "4a", 0.1974, 0.2803, 0.1197], ["O", "4a", 0.2288, 0.0086, 0.1775], ["O", "4a", 0.2859, 0.2324, 0.3873], ["O", "4a", 0.2899, 0.4696, 0.8126], ["O", "4a", 0.3216, 0.1986, 0.9086], ["O", "4a", 0.4043, 0.4733, 0.1145], ["O", "4a", 0.4399, 0.2625, 0.6946], ["O", "4a", 0.4664, 0.001, 0.6014]], "relaxed_in": "r²SCAN+U (U = 1 eV on V)", "before_relaxation": {"source": "a guess, made by putting other elements into another crystal's structure, and relaxing or resizing it with learned potentials", "space_group": "Cc", "cell": {"a": 9.763, "b": 9.76, "c": 10.761, "beta": 116.36}, "sites": [["Ca", "4a", 0, 0.1303, 0], ["Mg", "4a", 0.1243, 0.3738, 0.2526], ["Mg", "4a", 0.1262, 0.1315, 0.7473], ["Mg", "4a", 0.2194, 0.3694, 0.9555], ["Mg", "4a", 0.2696, 0.1268, 0.545], ["V", "4a", 0.331, 0.1638, 0.2504], ["V", "4a", 0.4193, 0.4243, 0.7493], ["V", "4a", 0.4946, 0.1215, 0.9994], ["O", "4a", 0.0205, 0.2685, 0.8168], ["O", "4a", 0.0722, 0.4591, 0.4026], ["O", "4a", 0.0909, 0.021, 0.379], ["O", "4a", 0.1195, 0.2501, 0.5891], ["O", "4a", 0.1974, 0.2805, 0.1197], ["O", "4a", 0.2303, 0.0079, 0.1778], ["O", "4a", 0.2843, 0.2329, 0.3858], ["O", "4a", 0.2902, 0.4693, 0.8126], ["O", "4a", 0.3208, 0.1987, 0.9088], ["O", "4a", 0.4071, 0.4708, 0.1157], ["O", "4a", 0.4388, 0.2636, 0.6927], ["O", "4a", 0.4666, 0.0041, 0.5982]]}}, "values": {"formation_energy_eV_per_atom": -2.855, "energy_above_hull_meV_per_atom": 4, "band_gap_eV": 1.17, "gap_is_direct": false, "least_direct_gap_eV": 1.21, "density_g_per_cm3": 3.51, "volume_Å3_per_atom": 11.4, "magnetic_order": "ferromagnetic", "kind_of_order_is_decided_in_this_method": false, "net_moment_μB_per_formula_unit": 1.0, "dimensions_of_bonding": 3, "is_polar": true, "nearest_neighbours_Å": {"V–O": 1.71, "Mg–O": 2.01, "Ca–O": 2.29}, "neighbours": {"Ca": "8 O at 2.29 to 2.66 Å", "Mg1, Mg2, Mg3 and Mg4": "6 O at 2.01 to 2.24 Å [MgO₆ octahedron, uneven bonds, angles 73 to 105°]", "V1": "4 O (2 at 1.79, 1 at 1.83 and 1 at 1.84 Å) [VO₄, with angles of 92 to 141°]", "V2 and V3": "4 O at 1.71 to 1.73 Å [VO₄ tetrahedron, angles 101 to 126°]", "O1, O3, O5, O6, O7 and O10": "1 V at 1.71 to 1.84 Å, 2 Mg at 2.01 to 2.24 Å and 1 Ca at 2.29 to 2.50 Å", "O2, O4, O9 and O12": "1 V at 1.71 Å and 2 Mg at 2.03 to 2.12 Å", "O8 and O11": "1 V at 1.72 to 1.73 Å, 2 Mg at 2.10 to 2.17 Å and 1 Ca at 2.61 to 2.66 Å"}, "shortest_distances_of_other_pairs_Å": {"Mg–V": 2.87, "Mg–Mg": 3.05, "Ca–V": 3.15, "Ca–Mg": 3.32, "V–V": 3.69}, "lowest_mixture_of_other_formulas": [{"formula": "Mg3V2O8", "space_group": "Cmce", "share_of_atoms": 0.433, "formation_energy_eV_per_atom": -2.774, "structure_is_from": "the Materials Project"}, {"formula": "Ca3Mg2V3O12", "space_group": "I4_1/acd", "share_of_atoms": 0.333, "formation_energy_eV_per_atom": -2.99, "structure_is_by_analogy": true}, {"formula": "MgVO3", "space_group": "Cmcm", "share_of_atoms": 0.167, "formation_energy_eV_per_atom": -2.749, "structure_is_from": "the Materials Project"}, {"formula": "MgO", "space_group": "Fm-3m", "share_of_atoms": 0.067, "formation_energy_eV_per_atom": -3.047, "structure_is_from": "the Materials Project"}], "energy_above_that_mixture_meV_per_atom": 4}, "notes_on_the_results": {"notes": ["The lowest orders that were compared lie within 1 meV per magnetic atom of each other, so in this method the crystal would order only below about 10 K, if at all, unless other pairs of spins couple more strongly.", "Through its 8 O, Ca shares edges with 8 Mg and 4 V. Through their 6 O, Mg1 and Mg2 each share edges with 2 Ca, 2 Mg and 1 V, and corners with 2 Mg (Mg–O–Mg 122 to 127°) and 4 V. Through their 6 O, Mg3 and Mg4 each share edges with 2 Ca and 2 Mg, and corners with 2 Mg (Mg–O–Mg 122 to 127°) and 6 V. Through their 4 O, V1 and V2 each share edges with 2 Ca and 1 Mg, and corners with 6 Mg. Through its 4 O, V3 shares corners with 8 Mg.", "The relaxed crystal is itself among the listed phases, one built by analogy with a form of NaMg₄V₃O₁₂.", "The magnetic order is undecided, since the lowest states are too close to rank with confidence.", "Occupations of the d shells' natural orbitals, out of 1 for each spin, with U = 1 eV on V: V1, majority 0.99, 0.34, 0.30, 0.26, 0.24 and minority 0.29, 0.27, 0.24, 0.20, 0.12; V2, 0.36, 0.35 × 2, 0.30, 0.27 in both spins; V3, 0.36, 0.34 × 2, 0.29, 0.28 in both spins.", "The electrons with a U may settle in several states, and this is the lowest that a search found in this cell.", "The band gap is indirect, from the zone-boundary point k = (0, 1, 0) to Γ. Both edges of the gap belong to the majority spin. The least direct gap within one spin lies at Γ. Here k is in the reciprocal axes of the conventional cell."]}, "run_times": {"relaxation_and_ground_state": ["The learned potential PET-OMat, first guess at the structure, which DFT may not use (40 atoms): 22 s on 4 vCPUs (AMD EPYC).", "r²SCAN+U single point, 16 runs: from 18 s (40 atoms, 30 k-points, light settings) to 7.8 min (160 atoms, 24 k-points, spin-polarised) on 16 vCPUs (AMD EPYC), summing to 21 min.", "r²SCAN+U single point, 2 runs (40 atoms, 12 k-points, spin-polarised, light settings): 29 to 44 s each on 4 vCPUs (AMD EPYC).", "r²SCAN+U search for the lowest filling of the orbitals, 2 runs (40 atoms, 9 k-points, spin-polarised, light settings): 32 to 51 s each on 4 vCPUs (AMD EPYC).", "r²SCAN+U relaxation (40 atoms, 30 k-points, spin-polarised, 8 steps): 71 s on 16 vCPUs (AMD EPYC).", "r²SCAN+U single point with band energies, 2 runs (40 atoms, 96 k-points, spin-polarised): 57 s (bands at 10 k-points) and 1.9 min (bands at 47 k-points) on 16 vCPUs (AMD EPYC).", "Together these used 6.9 vCPU-hours."]}}